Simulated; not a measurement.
{"formula": "Co2(TeO3)Cl2", "space_group": "P2_1/m", "property": "dielectric response", "method": {"name": "r²SCAN+U+rVV10 (U = 2.3 eV on Co) finite displacements for the vibrations and the Born charges, by forces and Berry phases, and HSE06 perturbation theory for the electronic permittivity, at 0 K, in its magnetic order and averaged over that order's domains", "program": "dft", "known_error": "In our tests of this method on magnetic insulators in which HSE06 gave a value, most of them with a U, the electronic permittivity was typically 5% from the measured one (12 crystals, whose mean errors reached 10%), and the static one typically 7% (15, many measured at room temperature, whose mean errors reached 21%), but no tested crystal was made of layers or chains."}, "notes": ["Perturbation theory here doesn't take r²SCAN with spin, so the electronic permittivity is HSE06's, on the same structure.", "The indices and the reflectance, at normal incidence, hold well below the gap and above the vibrations, and the polarisability is by Clausius and Mossotti's relation. A single permittivity is a mean over directions, and the single index and the reflectance follow from the mean electronic permittivity. The principal indices are listed lowest first, and the birefringence is their spread.", "Tensors have x along a and y in the plane of a and b, and a Born tensor is that of the atom at its site's listed position, with a row for each direction of the field. An element's sites are numbered in the structure's order.", "The listed frequencies are harmonic, at Γ and transverse, with each degenerate set given once. Stability away from Γ wasn't calculated.", "The values leave out spin–orbit coupling.", "The remaining notes are on the crystal's structure and ground state.", "In our tests on oxides, the gap in r²SCAN with a U missed measured ones by 0.5 eV on average, and was about as often too wide as too narrow.", "r²SCAN+U+rVV10 can choose the wrong magnetic order, or give one to a crystal that really has none."], "values": {"static_permittivity": 9.8, "electronic_permittivity": 3.99, "ionic_permittivity": 5.81, "refractive_index": 2.0, "principal_refractive_indices": [1.922, 1.96, 2.104], "birefringence": 0.182, "reflectance_below_the_gap": 0.111, "electronic_polarisability_Å3_per_formula_unit": 15.7, "static_permittivity_tensor": [[10.6, 0, 3.45], [0, 9.51, 0], [3.45, 0, 9.27]], "electronic_permittivity_tensor": [[4.25, 0, 0.31], [0, 3.84, 0], [0.31, 0, 3.87]], "born_charges_e": [{"site": "Co1", "mean": 2.33, "tensor": [[2.71, 0.48, -0.23], [-0.18, 2.26, 0.22], [-0.28, 0.13, 2.02]]}, {"site": "Co2", "mean": 2.36, "tensor": [[1.93, 0, 0.15], [0, 2.76, 0], [-0.14, 0, 2.41]]}, {"site": "Te", "mean": 3.81, "tensor": [[4.23, 0, 1.15], [0, 3.54, 0], [1.34, 0, 3.64]]}, {"site": "Cl1", "mean": -1.41, "tensor": [[-1.52, 0, -0.31], [0, -0.71, 0], [-0.46, 0, -2.02]]}, {"site": "Cl2", "mean": -1.17, "tensor": [[-1.64, 0, -0.28], [0, -1.05, 0], [-0.29, 0, -0.81]]}, {"site": "O1", "mean": -2.15, "tensor": [[-2.32, 0, -1.44], [0, -1.67, 0], [-0.67, 0, -2.45]]}, {"site": "O2", "mean": -1.88, "tensor": [[-1.69, -0.43, 0.48], [-0.84, -2.56, 0.59], [0.25, 0.13, -1.39]]}], "infrared_active_frequencies_cm-1": [53, 104, 110, 137, 140, 145, 156, 171, 193, 208, 211, 241, 244, 254, 266, 276, 290, 346, 410, 425, 485, 591, 696, 769], "permittivity_that_each_adds": [0.96, 0.02, 0.08, 0.04, 0.0, 1.08, 0.03, 0.15, 1.28, 0.18, 0.27, 0.0, 0.17, 0.12, 0.07, 0.07, 0.13, 0.07, 0.12, 0.24, 0.18, 0.28, 0.22, 0.06], "other_optical_frequencies_cm-1": [84, 95, 95, 112, 125, 155, 157, 168, 171, 219, 224, 236, 248, 271, 370, 387, 440, 473, 553, 703, 765], "highest_polar_longitudinal_frequency_cm-1": 790}, "structure": {"cell": {"a": 5.077, "b": 6.697, "c": 8.075, "beta": 106.44}, "sites": [["Co", "2a", 0, 0, 0], ["Co", "2e", 0.2557, 0.25, 0.7932], ["Te", "2e", 0.6023, 0.25, 0.2555], ["Cl", "2e", 0.1594, 0.25, 0.4924], ["Cl", "2e", 0.7441, 0.25, 0.7868], ["O", "2e", 0.2575, 0.25, 0.0705], ["O", "4f", 0.2442, 0.5408, 0.8409]], "relaxed_in": "r²SCAN+U+rVV10 (U = 2.3 eV on Co)", "starting_structure": "a calculated one from the Materials Project"}, "ground_state": {"method": "r²SCAN+U+rVV10", "program": "dft", "energy_above_hull_meV_per_atom": 0, "magnetic_order": "antiferromagnetic"}, "notes_on_the_results": {"notes": ["Light that passes straight through the layers has indices of 1.960 and 2.056, which differ by 0.096.", "For a field straight across the layers the static permittivity is 9.27. Of the 5.81 that the ions add to the mean permittivity, 1.28 comes from the vibration at 193 cm⁻¹ (kinetic energy 40% Cl, 32% O, 17% Co and 11% Te), 1.08 from that at 145 cm⁻¹ (76% Cl and 15% Te) and 0.96 from that at 53 cm⁻¹ (86% Cl). The polar vibrations' mean frequency, weighted by what each adds and taken over inverse squares, is 112 cm⁻¹.", "The lowest optical vibration's kinetic energy is 86% Cl, and the highest one's 94% O.", "The structure's symmetry forbids piezoelectricity.", "A comparison in PBEsol, with a U of 3.32 eV on Co, without dispersion forces, on the crystal relaxed again, gave no result. One of its runs stopped before its end. That relaxation, and any run in PBEsol with phonons or Berry phases, count in this record's times, but not in its values."]}, "run_times": {"this_property": ["r²SCAN+U+rVV10 finite-difference Γ-point phonons with their ground state (32 atoms, 24 k-points, spin-polarised): 54 min on 16 vCPUs (AMD EPYC).", "r²SCAN+U+rVV10 single point with Berry-phase polarisation, 49 runs (32 atoms, 36 k-points, spin-polarised): 30 s to 2.9 min each on 16 vCPUs, summing to 62 min.", "HSE06 single point (32 atoms, 8 k-points, spin-polarised): 14 min on 16 vCPUs (Intel Xeon).", "HSE06 DFPT permittivity and Born charges with their ground state (32 atoms, 8 k-points, further k-points of its own for the field's response, spin-polarised): 33 min on 32 vCPUs (Intel Xeon).", "PBEsol+U single point, 2 runs (32 atoms, 24 k-points, spin-polarised): 15 to 18 s each on 16 vCPUs.", "PBEsol+U search for the lowest filling of the orbitals (32 atoms, 8 k-points, spin-polarised, light settings): 1.9 min on 16 vCPUs (AMD EPYC).", "PBEsol+U relaxation, 2 runs (32 atoms, spin-polarised): 33 s (24 k-points, 8 steps) and 40 s (72 k-points, 2 steps) on 16 vCPUs (AMD EPYC).", "PBEsol+U single point with band energies, 4 runs (32 atoms, 72 k-points, spin-polarised): from 34 s (bands at 17 k-points) to 64 s (bands at 98 k-points) on 16 vCPUs (AMD EPYC), summing to 3.4 min.", "PBEsol+U DFPT Γ-point phonons, permittivity and Born charges with their ground state, unfinished (32 atoms, 36 k-points, spin-polarised): 6.3 h on 16 vCPUs (Intel Xeon).", "Together these used 154 vCPU-hours."]}}